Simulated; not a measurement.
{"material": "amorphous SiO₂/largely crystalline HfO₂ with an oxide layer of 50% Pa and 50% Ti, at 3.6×10¹⁴ cations/cm²", "family": "thinner and thicker dipole layers between amorphous silica and largely crystalline hafnia", "design": {"dopant": "Pa", "codopant": "Ti", "share": 50, "cations": 4}, "added_cations_1e14_per_cm2": {"Pa": 1.81, "Ti": 1.81}, "method": "Learned potentials made this structure. NEP89 quenched the two films, and PET-MAD relaxed them, and then, with every mass set to 25 u, melted the middle of the stack at 5000 K, held it at 3200 K for 4.5 ps, cooled it to 1400 K in 9 ps and then to 100 K, and relaxed it. r²SCAN at 500 eV (PAW, Γ point, dipole correction) then relaxed it for up to 12 steps, towards 0.12 eV/Å. Atoms tagged 0 stayed where the potentials put them, and those tagged 2 moved as one body. The undoped stacks' and crystalline oxides' values were calculated beforehand in the DFT code, with the same PAW files. A threshold shift is the vacuum step of a blank, which is the same stack with a layer of HfO₂, less this stack's. The blank's layer has as many cations as this one. What HSE06 adds to the blank is taken from a blank with eight. No cell was tested for whether bonds still join the silica to the hafnia.", "check_against_measurements": "At this dose the method failed its check. With La, Al and Y, mean shifts from the blank were 0.165 V off, where predicting no shift gives 0.166, though the three came out in the measured order. From the stack with no layer, which wasn't the check's zero, they were 0.05 V off. The measured values were interpolated or scaled from other doses, and the other elements and quantities are unchecked at this one. No measured shift was compared for Pa. Measured with Ti alone, in other stacks: about +0.25 V for 1 nm of its oxide (Maeng et al., Applied Physics Letters 96, 082905, 2010).", "limits": "There is no silicon channel, gate metal or fixed charge, and the layer was put at the interface by hand. The potentials have no explicit long-range electrostatics. PET-MAD's energies favour large dipoles more than r²SCAN's do, so it probably exaggerates differences between layers. The slab's free faces can set its gap. The melt's height is fixed by an assumed volume for each oxide, which the added thickness mostly repeats.", "note": "This is one small glass. Its step scatters from glass to glass by 0.6 to 1.2 V, depending on the layer, so only the mean of many is a prediction. A state's shares are as the DFT code divides it among the atoms, and another division would give other shares.", "zero_of_the_shifts": "The blank only adds HfO₂ to HfO₂, which should shift nothing, yet its vacuum step lies 0.21 ± 0.05 V from that of the stack with no layer, for an unknown cause. So the zero of these shifts is unsure by about that much, and those from the blank were mostly more negative than the measured ones. This layer's mean shift is negative from the blank and positive from the stack with no layer, so the calculation doesn't show which way it moves a threshold.", "threshold_shift_of_all_cells_V": {"mean": -0.113, "standard_error": 0.058, "cells": 128, "mean_from_the_stack_with_no_layer": 0.1}, "r2SCAN": {"vacuum_step_hafnia_less_silica_eV": -1.442, "slab_gap_eV": 2.823, "highest_filled_state_shares": {"Si": 0.0, "O": 0.95, "Hf": 0.05, "Pa": 0.0, "Ti": 0.0}, "lowest_empty_state_shares": {"Si": 0.0, "O": 0.11, "Hf": 0.01, "Pa": 0.87, "Ti": 0.01}, "threshold_shift_V": -0.774, "largest_force_left_eV_per_angstrom": 0.109, "dopants": {"Pa": {"effective_coordination_number": 5.48, "oxygen_bond_angstrom": 2.186, "share_of_its_oxygens_on_Si": 0.1, "share_of_its_oxygens_on_Hf": 0.8}, "Ti": {"effective_coordination_number": 4.17, "oxygen_bond_angstrom": 1.867, "share_of_its_oxygens_on_Si": 0.11, "share_of_its_oxygens_on_Hf": 0.78}}, "Si_O_Si_bridges": 45, "oxygens_on_one_Si": 6, "O_O_bonds": 0}, "structure_from_the_learned_potentials": {"cell_angstrom": [10.5, 10.5, 28.0], "elements": "Si O Si Si Si O O Si O O Si O O O O O Si O Si O O O O Si O Si Si O O O O Si O O O Si Si Si O O O Si Si Si Si O Si O O O O O O Si O O Si O O O O O O O O O Si O O Si O O Hf Hf O O O O Hf O Hf O O O O O O O Hf O O O O Hf Hf O O O Hf Hf O O Hf Hf O O O Hf O O O O O O O Hf Hf O Hf O O O O O O O O Hf O Hf O Hf Hf O O Hf O Hf O Hf O Hf Hf O O Pa O O O O Pa O Ti O O Ti O", "tags": "0001010000011000011101010110001101000011101101101010110000110100111010112122212111221112112122221221222122112211222122111122111212112112212211111111111111111", "positions_angstrom": [[4.517, 4.554, 6.235], [3.075, 4.313, 6.929], [4.161, 9.939, 6.252], [6.901, 7.892, 12.254], [8.043, 7.101, 6.318], [4.292, 0.564, 10.272], [4.951, 3.144, 5.579], [3.866, 0.668, 8.733], [1.1, 3.578, 8.595], [8.564, 9.489, 8.684], [5.426, 1.963, 6.596], [0.035, 9.545, 10.361], [1.945, 1.01, 11.29], [9.339, 2.092, 8.324], [1.422, 2.11, 6.488], [8.844, 5.83, 5.722], [1.598, 0.598, 7.069], [4.304, 5.62, 14.793], [3.57, 1.182, 11.587], [8.518, 0.206, 11.374], [9.036, 8.365, 6.38], [4.362, 5.093, 11.958], [6.899, 2.22, 7.161], [7.416, 4.988, 13.674], [2.257, 0.732, 8.547], [4.641, 6.285, 10.924], [8.88, 9.455, 10.34], [7.51, 6.721, 7.816], [4.508, 1.939, 7.95], [8.569, 0.456, 6.427], [0.494, 6.876, 11.695], [9.321, 0.694, 12.732], [5.689, 4.797, 7.342], [3.7, 0.361, 15.574], [2.621, 10.382, 6.033], [6.006, 6.187, 8.114], [9.541, 4.578, 6.437], [8.461, 1.982, 6.942], [3.142, 6.834, 10.569], [5.546, 5.91, 9.634], [8.069, 8.198, 11.093], [9.264, 9.726, 7.216], [4.557, 3.8, 12.929], [0.799, 5.925, 13.048], [1.624, 3.633, 7.042], [2.209, 8.951, 11.681], [1.106, 10.102, 11.468], [5.227, 0.574, 5.781], [5.484, 7.497, 11.578], [0.638, 4.596, 6.178], [10.497, 5.971, 14.435], [5.017, 7.252, 7.394], [0.232, 10.347, 12.82], [2.088, 7.35, 11.687], [9.304, 4.631, 8.071], [4.519, 5.859, 5.244], [5.155, 7.275, 5.767], [0.322, 10.137, 7.261], [7.132, 5.47, 18.825], [2.315, 6.574, 13.137], [6.736, 7.377, 5.383], [9.799, 2.21, 12.513], [4.384, 8.617, 5.346], [4.37, 9.854, 7.892], [7.12, 6.619, 13.374], [9.658, 3.701, 10.457], [9.803, 3.72, 12.041], [8.979, 3.137, 5.92], [9.244, 5.145, 17.53], [10.008, 3.449, 8.956], [5.538, 4.888, 16.978], [0.703, 4.396, 12.488], [3.737, 2.901, 21.236], [2.102, 6.798, 18.467], [8.98, 1.49, 20.75], [3.739, 1.529, 22.71], [1.99, 4.019, 20.933], [6.331, 1.567, 14.264], [0.238, 2.904, 21.231], [6.096, 4.069, 13.436], [5.634, 1.359, 18.61], [0.616, 3.053, 14.981], [5.486, 1.49, 20.75], [3.735, 6.789, 22.681], [1.752, 8.163, 16.979], [0.253, 7.561, 19.069], [7.315, 2.806, 19.085], [1.992, 9.276, 20.922], [5.406, 6.52, 18.51], [3.992, 7.012, 16.858], [7.238, 4.349, 22.754], [6.412, 7.45, 16.803], [3.734, 4.347, 22.756], [0.241, 8.159, 21.202], [5.486, 5.497, 22.319], [8.986, 4.016, 20.939], [7.375, 0.27, 18.922], [3.744, 9.585, 22.74], [8.99, 0.234, 22.327], [0.223, 9.506, 17.246], [5.486, 4.017, 20.944], [0.24, 4.349, 22.748], [7.24, 8.156, 21.206], [5.345, 10.35, 14.154], [0.237, 6.789, 22.674], [5.483, 6.744, 20.728], [3.82, 2.336, 19.082], [8.83, 6.746, 18.644], [5.495, 9.274, 20.924], [1.99, 6.749, 20.723], [0.892, 0.156, 15.702], [2.461, 2.568, 16.821], [7.235, 1.531, 22.711], [0.242, 9.586, 22.74], [0.24, 1.53, 22.701], [9.037, 1.509, 18.536], [3.742, 8.156, 21.203], [7.235, 6.789, 22.682], [7.346, 4.02, 17.361], [3.718, 7.946, 19.053], [8.812, 2.685, 16.71], [3.546, 3.298, 14.173], [8.982, 6.745, 20.724], [7.244, 9.586, 22.745], [3.565, 5.294, 18.59], [4.485, 8.589, 14.956], [0.112, 0.221, 18.793], [1.989, 5.497, 22.312], [1.462, 5.318, 16.861], [7.235, 2.903, 21.237], [0.22, 2.732, 19.066], [7.317, 9.315, 17.483], [8.987, 5.497, 22.314], [6.671, 10.137, 15.762], [7.161, 7.97, 19.115], [5.493, 0.235, 22.328], [1.994, 1.492, 20.748], [10.171, 4.584, 15.828], [8.99, 9.274, 20.922], [1.993, 0.235, 22.326], [5.194, 10.003, 17.906], [1.922, 1.645, 18.653], [3.61, 9.22, 16.922], [9.076, 8.19, 17.239], [6.598, 9.217, 13.094], [2.082, 1.562, 14.828], [8.86, 0.161, 16.919], [3.765, 0.408, 12.985], [6.229, 2.234, 16.888], [4.243, 2.632, 11.81], [3.462, 4.527, 16.463], [2.397, 10.399, 17.94], [7.592, 1.27, 15.516], [7.99, 4.731, 15.194], [8.565, 4.567, 12.619], [5.208, 7.026, 15.417], [8.73, 0.657, 14.203]]}, "structure_after_r2SCAN": {"cell_angstrom": [10.5, 10.5, 28.0], "elements": "Si O Si Si Si O O Si O O Si O O O O O Si O Si O O O O Si O Si Si O O O O Si O O O Si Si Si O O O Si Si Si Si O Si O O O O O O Si O O Si O O O O O O O O O Si O O Si O O Hf Hf O O O O Hf O Hf O O O O O O O Hf O O O O Hf Hf O O O Hf Hf O O Hf Hf O O O Hf O O O O O O O Hf Hf O Hf O O O O O O O O Hf O Hf O Hf Hf O O Hf O Hf O Hf O Hf Hf O O Pa O O O O Pa O Ti O O Ti O", "tags": "0001010000011000011101010110001101000011101101101010110000110100111010112122212111221112112122221221222122112211222122111122111212112112212211111111111111111", "positions_angstrom": [[4.517, 4.554, 6.235], [3.075, 4.313, 6.929], [4.161, 9.939, 6.252], [6.976, 8.079, 12.202], [8.043, 7.101, 6.318], [4.343, 0.641, 10.262], [4.951, 3.144, 5.579], [3.866, 0.668, 8.733], [1.1, 3.578, 8.595], [8.564, 9.489, 8.684], [5.426, 1.963, 6.596], [0.115, 9.749, 10.27], [2.025, 1.253, 11.213], [9.339, 2.092, 8.324], [1.422, 2.11, 6.488], [8.844, 5.83, 5.722], [1.598, 0.598, 7.069], [4.599, 5.832, 14.66], [3.649, 1.388, 11.519], [8.633, 0.409, 11.304], [9.036, 8.365, 6.38], [4.346, 5.297, 11.93], [6.899, 2.22, 7.161], [7.526, 5.213, 13.58], [2.257, 0.732, 8.547], [4.695, 6.447, 10.877], [8.964, 9.609, 10.31], [7.51, 6.721, 7.816], [4.508, 1.939, 7.95], [8.569, 0.456, 6.427], [0.585, 7.096, 11.56], [9.429, 0.873, 12.677], [5.689, 4.797, 7.342], [3.924, 0.651, 15.525], [2.621, 10.382, 6.033], [6.006, 6.187, 8.114], [9.541, 4.578, 6.437], [8.461, 1.982, 6.942], [3.235, 7.05, 10.474], [5.582, 5.932, 9.636], [8.189, 8.376, 11.114], [9.264, 9.726, 7.216], [4.689, 4.001, 12.829], [0.881, 6.132, 12.904], [1.624, 3.633, 7.042], [2.308, 9.181, 11.563], [1.197, 10.327, 11.354], [5.227, 0.574, 5.781], [5.597, 7.637, 11.486], [0.638, 4.596, 6.178], [10.586, 6.153, 14.296], [5.017, 7.252, 7.394], [0.354, 10.558, 12.718], [2.174, 7.579, 11.578], [9.304, 4.631, 8.071], [4.519, 5.859, 5.244], [5.155, 7.275, 5.767], [0.322, 10.137, 7.261], [7.35, 5.776, 18.67], [2.385, 6.812, 13.035], [6.736, 7.377, 5.383], [9.849, 2.432, 12.635], [4.384, 8.617, 5.346], [4.37, 9.854, 7.892], [7.2, 6.848, 13.352], [9.656, 3.666, 10.457], [9.886, 3.891, 12.009], [8.979, 3.137, 5.92], [9.452, 5.45, 17.398], [10.008, 3.449, 8.956], [5.706, 5.084, 16.934], [0.802, 4.606, 12.319], [3.963, 3.213, 21.083], [2.291, 7.066, 18.322], [9.206, 1.802, 20.598], [3.965, 1.841, 22.558], [2.216, 4.331, 20.781], [6.516, 1.82, 14.107], [0.464, 3.216, 21.079], [6.256, 4.275, 13.208], [5.853, 1.663, 18.48], [0.901, 3.333, 14.88], [5.712, 1.802, 20.597], [3.961, 7.101, 22.529], [1.966, 8.444, 16.847], [0.462, 7.914, 18.905], [7.542, 3.109, 18.939], [2.218, 9.588, 20.769], [5.591, 6.763, 18.382], [4.138, 7.181, 16.687], [7.464, 4.662, 22.602], [6.532, 7.74, 16.688], [3.96, 4.659, 22.604], [0.467, 8.471, 21.05], [5.712, 5.809, 22.167], [9.212, 4.328, 20.787], [7.588, 0.566, 18.815], [3.97, 9.897, 22.588], [9.217, 0.546, 22.175], [0.407, 9.755, 17.151], [5.712, 4.329, 20.792], [0.466, 4.661, 22.596], [7.466, 8.468, 21.054], [5.477, 10.628, 14.084], [0.463, 7.101, 22.521], [5.709, 7.056, 20.575], [4.046, 2.642, 18.931], [9.034, 7.046, 18.506], [5.721, 9.586, 20.772], [2.216, 7.061, 20.571], [1.077, 0.412, 15.62], [2.699, 2.836, 16.682], [7.461, 1.843, 22.559], [0.468, 9.899, 22.588], [0.466, 1.842, 22.549], [9.253, 1.803, 18.403], [3.968, 8.468, 21.051], [7.461, 7.101, 22.53], [7.567, 4.314, 17.222], [3.935, 8.24, 18.863], [9.086, 2.999, 16.559], [3.756, 3.518, 14.124], [9.208, 7.057, 20.572], [7.47, 9.898, 22.593], [3.744, 5.576, 18.482], [4.58, 8.867, 14.874], [0.33, 0.524, 18.655], [2.215, 5.809, 22.16], [1.666, 5.574, 16.738], [7.461, 3.215, 21.085], [0.445, 3.039, 18.906], [7.497, 9.618, 17.378], [9.213, 5.809, 22.162], [6.806, 10.405, 15.654], [7.38, 8.262, 18.97], [5.719, 0.547, 22.176], [2.22, 1.805, 20.596], [10.374, 4.791, 15.735], [9.216, 9.586, 20.77], [2.219, 0.547, 22.174], [5.409, 10.309, 17.816], [2.144, 1.94, 18.512], [3.819, 9.479, 16.868], [9.247, 8.472, 17.081], [6.621, 9.411, 13.006], [2.295, 1.774, 14.742], [9.037, 0.454, 16.81], [3.829, 0.674, 12.954], [6.508, 2.476, 16.739], [4.347, 2.83, 11.71], [3.676, 4.814, 16.343], [2.618, 10.678, 17.844], [7.758, 1.518, 15.387], [8.075, 4.946, 15.096], [8.702, 4.85, 12.532], [5.38, 7.323, 15.263], [8.836, 0.694, 14.132]]}, "run_times": ["melt and quench of 2 cells with the learned potential PET-MAD, 64 runs (157 atoms): 2,881 to 5,072 s each on 4 vCPUs (AMD EPYC, Intel Xeon).", "r²SCAN relaxation, 128 runs (157 atoms): 194 to 1,286 s each on 16 vCPUs (AMD EPYC, Intel Xeon).", "HSE06 single point, 4 runs (157 atoms): 409 to 692 s each on 16 vCPUs (AMD EPYC)."]}